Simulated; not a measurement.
{"formula": "Au3Sb", "space_group": "Pnma", "property": "relaxed structure and formation energy", "method": {"name": "r²SCAN", "program": "dft", "known_error": "On compounds other than oxides and halides in our tests, it missed measured formation enthalpies by 0.06 eV per atom and volumes by 1.6% on average. Its competing phases and elements may have used any of our builds. Put on one zero, their energies agreed within 0.13 meV per atom in nine of ten, but about one magnetic run in fifty ended in another state."}, "notes": ["A learned potential took the relaxation's first steps, and DFT finished it. No distortion of lower symmetry was looked for, except any that an order of spins or orbitals brings, so the crystal may be unstable against one.", "The values with spin–orbit coupling rest on a further run, with no atom moved. All the others leave it out.", "The hull is built from a list of measured and predicted phases of these elements, in the same method. Most of those were relaxed by a learned potential and then loosely by DFT, which in a few left the potential's cell as it was.", "In our tests the cohesive energies of 22 transition metals missed by 0.4 eV per atom on average, and a compound carries its elements' errors in proportion.", "The states at the Fermi level are averaged over about 0.1 eV.", "A label such as Au1 counts that element's sites, in the structure's order.", "The formation energy is relative to fcc Au and rhombohedral Sb."], "structure": {"cell": {"a": 6.38, "b": 6.846, "c": 7.603}, "sites": [["Au", "4c", 0.1015, 0.25, 0.209], ["Au", "8d", 0.1932, 0.0357, 0.9023], ["Sb", "4c", 0.0753, 0.25, 0.59]], "relaxed_in": "r²SCAN", "before_relaxation": {"source": "a calculated one from the Alexandria database", "space_group": "Pnma", "cell": {"a": 6.233, "b": 7.031, "c": 7.776}, "sites": [["Au", "4c", 0.1098, 0.25, 0.2064], ["Au", "8d", 0.1914, 0.0403, 0.8973], ["Sb", "4c", 0.0855, 0.25, 0.585]]}}, "values": {"formation_energy_eV_per_atom": 0.047, "energy_above_hull_meV_per_atom": 69, "cohesive_energy_eV_per_atom": 3.16, "band_gap_eV": 0.0, "states_at_fermi_level_per_eV_per_atom": 0.31, "unenhanced_sommerfeld_coefficient_mJ_per_K2_per_mol_of_atoms": 0.73, "density_g_per_cm3": 14.26, "volume_Å3_per_atom": 20.75, "magnetic_order": "none", "formation_energy_with_spin_orbit_eV_per_atom": 0.05, "band_gap_with_spin_orbit_eV": 0.0, "states_at_fermi_level_with_spin_orbit_per_eV_per_atom": 0.33, "dimensions_of_bonding": 3, "is_polar": false, "nearest_neighbours_Å": {"Au–Au": 2.78, "Au–Sb": 2.84}, "neighbours": {"Au1": "8 Au (6 at 2.78 to 2.84 and 2 at 3.25 Å) and 1 Sb at 2.90 Å", "Au2": "5 Au at 2.78 to 2.93 Å and 3 Sb (1 at 2.84, 1 at 2.85 and 1 at 2.89 Å)", "Sb": "7 Au at 2.84 to 2.90 Å"}, "shortest_distances_of_other_pairs_Å": {"Sb–Sb": 3.81}, "lowest_mixture_of_other_formulas": [{"formula": "Au", "share_of_atoms": 0.625}, {"formula": "AuSb2", "space_group": "Pa-3", "share_of_atoms": 0.375, "formation_energy_eV_per_atom": -0.059, "structure_is_from": "the Materials Project"}], "energy_above_that_mixture_meV_per_atom": 69}, "notes_on_the_results": {"notes": ["Learned potentials relaxed some other structures of this formula and put them higher, and DFT didn't calculate them, so one may still be lower. The nearest are in space groups Pmmn, I4/mmm and Pm-3m, and are estimated to lie about 30, 60 and 65 meV per atom higher.", "The relaxed crystal is itself among the listed phases, one from Alexandria.", "No lower state came from starting with parallel spins."]}, "run_times": {"relaxation_and_ground_state": ["The learned potential PET-MAD, first guess at the structure, which DFT may not use (16 atoms): 14 s on 4 vCPUs (Intel Xeon).", "r²SCAN single point, 2 runs (16 atoms): 14 s (96 k-points, light settings) and 20 s (36 k-points, spin-polarised) on 4 vCPUs (Intel Xeon).", "r²SCAN single point, 3 runs (16 atoms): from 8 s to 33 s (both of those: 96 k-points, spin-polarised, light settings) on 16 vCPUs, summing to 57 s.", "r²SCAN relaxation, 2 runs (16 atoms): 12 s (120 k-points, 5 steps) and 27 s (256 k-points, 6 steps) on 16 vCPUs (Intel Xeon).", "r²SCAN single point with band energies (16 atoms, 150 k-points, bands at 148 k-points): 28 s on 16 vCPUs (Intel Xeon).", "r²SCAN single point with density of states (16 atoms, 54 k-points, 432-point k-mesh for the density of states): 22 s on 16 vCPUs (Intel Xeon).", "r²SCAN+SOC single point with density of states (16 atoms, 54 k-points, 432-point k-mesh for the density of states): 71 s on 16 vCPUs (Intel Xeon).", "Together these used 61 vCPU-minutes."]}}